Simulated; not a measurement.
{"formula": "SrMnF6", "space_group": "R-3", "property": "electronic permittivity and Born charges", "method": {"name": "HSE06 perturbation theory, with the ions held, on the structure from r²SCAN+U (U = 1.7 eV on Mn), in its magnetic order", "program": "dft", "known_error": "In our tests of HSE06 on 15 magnetic insulators, beside four in which it gave no value or didn't finish, the electronic permittivity was typically 6% from the measured one, and no crystal's mean error was much over 10%, except in two compounds of Eu, whose values were 20 and 51% too high."}, "notes": ["The indices and the reflectance, at normal incidence, hold well below the gap and above the vibrations, and the polarisability is by Clausius and Mossotti's relation. A single permittivity is a mean over directions, and the single index and the reflectance follow from the mean electronic permittivity. The principal indices are listed lowest first, and the birefringence is their spread.", "Tensors have x along a and y in the plane of a and b, and a Born tensor is that of the atom at its site's listed position, with a row for each direction of the field.", "The structure's stability wasn't tested in HSE06.", "The remaining notes are on the crystal's structure and ground state.", "In our tests on five chlorides and bromides, the gap in r²SCAN with a U was up to 1.5 eV too narrow. We have tested no fluoride, whose gap may be several eV too narrow.", "r²SCAN+U can choose the wrong magnetic order, or give one to a crystal that really has none."], "caution": "The crystal's structure or ground state is in some doubt; see the notes after the results.", "structure": {"cell": {"a": 5.235, "c": 14.668}, "sites": [["Sr", "3a", 0, 0, 0], ["Mn", "3b", 0, 0, 0.5], ["F", "18f", -0.0306, 0.2644, 0.5718]], "relaxed_in": "r²SCAN+U (U = 1.7 eV on Mn)", "starting_structure": "a calculated one, made by putting other elements into a structure from the Materials Project or the Crystallography Open Database and relaxing it with the learned potential PET-OMat"}, "values": {"electronic_permittivity": 2.3, "refractive_index": 1.52, "principal_refractive_indices": [1.511, 1.511, 1.525], "birefringence": 0.015, "reflectance_below_the_gap": 0.042, "electronic_polarisability_Å3_per_formula_unit": 8.36, "electronic_permittivity_tensor": [[2.28, 0, 0], [0, 2.28, 0], [0, 0, 2.33]], "born_charges_e": [{"site": "Sr", "mean": 2.64, "tensor": [[2.56, -0.3, 0], [0.3, 2.56, 0], [0, 0, 2.81]]}, {"site": "Mn", "mean": 3.65, "tensor": [[3.63, 0.2, 0], [-0.2, 3.63, 0], [0, 0, 3.7]]}, {"site": "F", "mean": -1.05, "tensor": [[-0.74, 0.3, 0.29], [0.26, -1.33, -0.69], [0.22, -0.67, -1.08]]}]}, "ground_state": {"method": "r²SCAN+U", "program": "dft", "energy_above_hull_meV_per_atom": 30, "magnetic_order": "ferromagnetic", "kind_of_order_is_decided_in_this_method": false}, "notes_on_the_results": {"notes": ["The remaining notes are on the crystal's structure and ground state.", "The crystal lies 30 meV per atom above another structure of this formula, one built by analogy with a form of SrCrF₆, in space group R-3m.", "The magnetic order is undecided, since the lowest states are too close to rank with confidence.", "The gap depends on the order: in r²SCAN+U and on the same k-points, another state, with opposed spins and no net moment, has a gap that is 0.10 eV wider."]}, "run_times": {"this_property": ["HSE06 single point (8 atoms, 25 k-points, spin-polarised): 8 s on 16 vCPUs (AMD EPYC).", "HSE06 DFPT permittivity and Born charges with their ground state (8 atoms, 25 k-points, further k-points of its own for the field's response, spin-polarised): 48 s on 16 vCPUs (AMD EPYC).", "Together these used 15 vCPU-minutes."]}}